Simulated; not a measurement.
{"formula": "K2CeYO4", "space_group": "P2/m", "property": "magnetic ordering temperature, exchange couplings and magnons", "method": {"name": "r²SCAN+U (U = 1 eV on Ce) fit to collinear orders' energies, with a classical Monte Carlo", "program": "The DFT code and UppASD 6.0.2", "known_error": "Our tests had too few crystals with such spins to give its error."}, "notes": ["The couplings are from the energies of collinear orders, with the relaxed crystal held. 20 runs were made, in cells of up to 32 atoms. The k-meshes have 24 to 48 points.", "The Curie–Weiss temperature is much rougher than an ordering temperature, and can have the wrong sign where couplings compete.", "With the same couplings, quantum spins S would have mean-field and Curie–Weiss temperatures (S + 1)/S times as large as these classical ones.", "With a U the couplings and magnons may still be too strong. Classical spins order too low, which can hide that in the temperature.", "The remaining notes are on the crystal's structure and ground state.", "In our tests on UO₂, CeO₂ and CeF₃, the gap in r²SCAN+U was about 1 to 3 eV too narrow (against the measured gaps in Chen and Kaltsoyannis, J. Phys. Chem. C 126, 11426, 2022; Lukens et al., Chemical Science, 2023; and Itoh et al., Journal of Luminescence, 2009).", "r²SCAN+U can choose the wrong magnetic order, or give one to a crystal that really has none."], "structure": {"cell": {"a": 6.171, "b": 3.555, "c": 6.535, "beta": 108.28}, "sites": [["K", "1a", 0, 0, 0], ["K", "1e", 0.5, 0.5, 0], ["Ce", "1f", 0, 0.5, 0.5], ["Y", "1g", 0.5, 0, 0.5], ["O", "2m", 0.2416, 0, 0.6903], ["O", "2n", 0.2803, 0.5, 0.3122]], "relaxed_in": "r²SCAN+U (U = 1 eV on Ce)", "starting_structure": "a calculated one from the Alexandria database"}, "values": {"neel_temperature_K": null}, "ground_state": {"method": "r²SCAN+U", "program": "dft", "energy_above_hull_meV_per_atom": 12, "magnetic_order": "antiferromagnetic"}, "notes_on_the_results": {"notes": ["Because of the f moments of Ce, none of the figures below is given as a value.", "They are fitted to E = −Σ J e·e over pairs of unit vectors, so a positive J favours parallel spins. There are 7 couplings, out to 7.4 Å, which take in those of longer bonds. Of the couplings, 2 are too small to tell from none, and taken as none. The fit misses the energies by 0.00 meV per spin, where those energies span 0.88 meV per spin. The spins are Ce 1.0 μB, by the orders' net moments. Spin–orbit coupling is left out, and the functional describes the f moments of Ce badly, so what follows may be far from the truth.", "The chief couplings in meV, each with the first atom's number of such neighbours and how their spins lie: Ce–Ce −0.38 (2 at 3.55 Å, opposed), +0.05 (2 at 6.17 Å, parallel), −0.01 (2 at 6.53 Å, opposed), −0.01 (6 at 7.12 Å, 67% opposed).", "All of one atom's couplings add up to: Ce +0.88 meV. In such a sum each counts as positive where it favours this order. In the model, parallel spins lie 0.79 meV per spin above this order, with the structure held.", "In the model this order is stable against every small turn, so no spiral, canting or other order lies lower.", "In a classical Monte Carlo (UppASD) it orders at 1.5 K, against 3.4 K in mean field. The Curie–Weiss temperature is −2.7 K for these classical spins.", "Magnons, by UppASD's linear spin-wave theory without anisotropy: their band is 1.9 meV wide, and long waves travel at 0.81 km/s in the fastest direction and 0.19 in the slowest."]}, "run_times": {"this_property": ["r²SCAN+U single point, 14 runs (16 atoms, spin-polarised): from 49 s (36 k-points) to 1.9 min (48 k-points) on 4 vCPUs (Intel Xeon), summing to 19 min.", "r²SCAN+U single point, 6 runs (32 atoms, 24 k-points, spin-polarised): 44 s to 1.8 min each on 16 vCPUs (Intel Xeon), summing to 7.5 min.", "UppASD, classical Heisenberg Monte Carlo temperature scan with the model's ground state and spin waves (2 spins and 12 couplings per cell, supercells of some thousands of spins): 17 s on 16 vCPUs (AMD EPYC).", "Together these used 3.3 vCPU-hours."]}}